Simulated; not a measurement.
{"series": "A molecule parts over two of the surface's atoms (the etchant: HBr; the proton's relay: none; the atoms to which its halves are drawn: a cation and As)", "what_changes": "the surface and its site", "about": "These values are gathered from the members' own records, and the series may have further members that aren't given here. A pair of members is compared in the methods that have both. The methods disagree on it if two put it in opposite orders, each by more than any stated margin, and it's otherwise too close to tell if one is within that margin. Signs are counted likewise. A percentage is null where the mean size is within the margin. Agreement between methods doesn't show that they're right.", "quantities": [{"quantity": "the adsorption energy, in eV", "methods_and_checks": ["Plane-wave PAW DFT on slabs in the DFT code, with no zero-point terms. A learned potential proposed the structures, r²SCAN+rVV10 converged them, and any other method is a single point on those. This sort of step hasn't been checked against measurements. Where 17 saddles from the same search were set against experiments, mostly for small molecules on silicon and metals, r²SCAN+rVV10's energy from the gas was off by 0.38 eV on average (70% of their mean size), and too low in 16. RPBE has no dispersion term, so can put a state that dispersion binds, as it does a large adsorbed molecule, far too high. The methods' agreement is therefore also counted without it."], "members": [{"member": "bare InAs(110); In and As", "r²SCAN+rVV10": -0.39, "HSE06-D3(BJ)": -0.45, "rev-vdW-DF2": -0.31, "RPBE": 0.04, "ωB97M-V": -0.41}, {"member": "bare In₀.₅Ga₀.₅As(110); Ga and As", "note": "Its own record lists a doubt.", "r²SCAN+rVV10": -0.39, "HSE06-D3(BJ)": -0.47, "rev-vdW-DF2": -0.31, "RPBE": 0.08, "ωB97M-V": -0.41}], "agreement": {"margin": 0.03, "all methods but RPBE": {"on_each_member's_sign": {"agree": 2, "disagree": 0}, "on_each_pair's_order": {"agree": 0, "disagree": 0, "too_close_to_tell": 1}}, "all methods": {"on_each_member's_sign": {"agree": 0, "disagree": 2}, "on_each_pair's_order": {"agree": 0, "disagree": 0, "too_close_to_tell": 1}}, "HSE06-D3(BJ) against r²SCAN+rVV10": {"on_each_member's_sign": {"agree": 2, "disagree": 0}, "on_each_pair's_order": {"agree": 0, "disagree": 0, "too_close_to_tell": 1}, "mean_difference": -0.07, "mean_absolute_difference_as_percent_of_the_mean_size": 17.9, "mean_absolute_difference_in_changes_between_members_as_percent_of_their_mean_size": null}, "rev-vdW-DF2 against r²SCAN+rVV10": {"on_each_member's_sign": {"agree": 2, "disagree": 0}, "on_each_pair's_order": {"agree": 0, "disagree": 0, "too_close_to_tell": 1}, "mean_difference": 0.08, "mean_absolute_difference_as_percent_of_the_mean_size": 20.5, "mean_absolute_difference_in_changes_between_members_as_percent_of_their_mean_size": null}, "ωB97M-V against r²SCAN+rVV10": {"on_each_member's_sign": {"agree": 2, "disagree": 0}, "on_each_pair's_order": {"agree": 0, "disagree": 0, "too_close_to_tell": 1}, "mean_difference": -0.02, "mean_absolute_difference_as_percent_of_the_mean_size": 5.1, "mean_absolute_difference_in_changes_between_members_as_percent_of_their_mean_size": null}, "RPBE against r²SCAN+rVV10": {"on_each_member's_sign": {"agree": 0, "disagree": 2}, "on_each_pair's_order": {"agree": 0, "disagree": 0, "too_close_to_tell": 1}, "mean_difference": 0.45, "mean_absolute_difference_as_percent_of_the_mean_size": 115.4, "mean_absolute_difference_in_changes_between_members_as_percent_of_their_mean_size": null}}}, {"quantity": "the reaction energy, in eV", "methods_and_checks": ["Plane-wave PAW DFT on slabs in the DFT code, with no zero-point terms. A learned potential proposed the structures, r²SCAN+rVV10 converged them, and any other method is a single point on those. This sort of step hasn't been checked against measurements. Where 17 saddles from the same search were set against experiments, mostly for small molecules on silicon and metals, r²SCAN+rVV10's energy from the gas was off by 0.38 eV on average (70% of their mean size), and too low in 16. RPBE has no dispersion term, so can put a state that dispersion binds, as it does a large adsorbed molecule, far too high. The methods' agreement is therefore also counted without it."], "members": [{"member": "bare InAs(110); In and As", "note": "Its path ends as Br (on 1 In) + H (on 1 As).", "r²SCAN+rVV10": -1.43, "HSE06-D3(BJ)": -1.51, "rev-vdW-DF2": -1.25, "RPBE": -0.85, "ωB97M-V": -1.48}, {"member": "bare In₀.₅Ga₀.₅As(110); Ga and As", "note": "Its own record lists a doubt. Its path ends as Br (on 1 Ga) + H (on 1 As). It's to the lowest product found, which is at another bond or site than the path. The path's own is -1.28 eV in r²SCAN+rVV10.", "r²SCAN+rVV10": -1.47, "HSE06-D3(BJ)": -1.57, "rev-vdW-DF2": -1.27, "RPBE": -0.86, "ωB97M-V": -1.49}], "agreement": {"margin": 0.03, "all methods but RPBE": {"on_each_member's_sign": {"agree": 2, "disagree": 0}, "on_each_pair's_order": {"agree": 0, "disagree": 0, "too_close_to_tell": 1}}, "all methods": {"on_each_member's_sign": {"agree": 2, "disagree": 0}, "on_each_pair's_order": {"agree": 0, "disagree": 0, "too_close_to_tell": 1}}, "HSE06-D3(BJ) against r²SCAN+rVV10": {"on_each_member's_sign": {"agree": 2, "disagree": 0}, "on_each_pair's_order": {"agree": 1, "disagree": 0}, "mean_difference": -0.09, "mean_absolute_difference_as_percent_of_the_mean_size": 6.2, "mean_absolute_difference_in_changes_between_members_as_percent_of_their_mean_size": 50.0}, "rev-vdW-DF2 against r²SCAN+rVV10": {"on_each_member's_sign": {"agree": 2, "disagree": 0}, "on_each_pair's_order": {"agree": 0, "disagree": 0, "too_close_to_tell": 1}, "mean_difference": 0.19, "mean_absolute_difference_as_percent_of_the_mean_size": 13.1, "mean_absolute_difference_in_changes_between_members_as_percent_of_their_mean_size": 50.0}, "ωB97M-V against r²SCAN+rVV10": {"on_each_member's_sign": {"agree": 2, "disagree": 0}, "on_each_pair's_order": {"agree": 0, "disagree": 0, "too_close_to_tell": 1}, "mean_difference": -0.035, "mean_absolute_difference_as_percent_of_the_mean_size": 2.4, "mean_absolute_difference_in_changes_between_members_as_percent_of_their_mean_size": 75.0}, "RPBE against r²SCAN+rVV10": {"on_each_member's_sign": {"agree": 2, "disagree": 0}, "on_each_pair's_order": {"agree": 0, "disagree": 0, "too_close_to_tell": 1}, "mean_difference": 0.595, "mean_absolute_difference_as_percent_of_the_mean_size": 41.0, "mean_absolute_difference_in_changes_between_members_as_percent_of_their_mean_size": 75.0}}}]}